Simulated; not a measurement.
{"formula": "Ni0.5Zn0.5CO3", "space_group": "R-3c", "property": "random alloy", "of": {"alloy": "Ni1-xZnxCO3", "x": 0.5}, "method": {"name": "r²SCAN+U (U = 2.4 eV on Ni) on a special quasirandom cell of 80 atoms, at 0 K and without the entropy of mixing; the gap is HSE06's without spin–orbit coupling, from that cell's highest filled level to its lowest empty one", "program": "The DFT code, and icet 4.0 for the arrangement", "known_error": "In our tests on 44 magnetic insulators of 3d metals, HSE06 missed the measured gap, mostly an edge of absorption, by 0.7 eV on average, and was usually too wide."}, "notes": ["The gap is that of one small arrangement, whose outermost levels may lie on a few atoms, so it can differ in a larger cell.", "r²SCAN+U can choose the wrong magnetic order for an end member, or give one to a crystal that really has none.", "The distances are means over each shared site's 6 nearest atoms."], "structure": {"cell": {"a": 4.629, "c": 14.831}, "sites": [[{"Ni": 0.5, "Zn": 0.5}, "6b", 0, 0, 0], ["C", "6a", 0, 0, 0.25], ["O", "18e", 0.2775, 0, 0.25]], "relaxed_in": "r²SCAN+U", "starting_structure": "one between the relaxed NiCO3 and ZnCO3, both begun in the structure of NiCO3, which is a measured one from the Crystallography Open Database"}, "values": {"band_gap_eV": 5.27, "mixing_energy_meV_per_atom": 0.7, "interaction_parameter_eV_per_shared_site": 0.014, "formation_energy_eV_per_atom": -1.584, "net_spin_moment_μB_per_atom": 0.0, "mean_sizes_of_spin_moments_in_atomic_spheres_μB": {"Ni": 1.73}, "density_g_per_cm3": 4.42, "volume_Å3_per_atom": 9.17, "volume_above_vegards_law_percent": 0.0, "mean_nearest_neighbour_distances_Å": {"Ni–O": 2.08, "Zn–O": 2.1}}, "ground_state": {"method": "r²SCAN+U", "program": "dft", "energy_above_hull_meV_per_atom": 1}, "notes_on_the_results": {"notes": ["The cell's spins were started in the antiferromagnetic order that was found for NiCO3. No other start was tried, so a lower state may exist, and a real alloy's spins may be disordered. The mixing energy is taken from each end member's own lowest state, which for ZnCO3 has no moments.", "The structure is the supercell's average, in NiCO3's symmetry, and the atoms lie up to 0.03 Å from its sites. A learned potential took the relaxation's first steps, and DFT finished it.", "The formation energy is relative to Ni's fitted energy, hcp Zn, graphite and O₂'s fitted energy."]}, "run_times": {"this_property": ["r²SCAN+U single point, 11 runs: from 6 s (10 atoms, 100 k-points, light settings) to 21 s (10 atoms, 448 k-points, spin-polarised) on 4 vCPUs (AMD EPYC), summing to 2.0 min.", "r²SCAN+U relaxation (10 atoms, 100 k-points, spin-polarised, 6 steps): 12 s on 4 vCPUs (AMD EPYC).", "r²SCAN+U single point with band energies, 2 runs (10 atoms, 448 k-points, spin-polarised): 8 s (bands at 67 k-points) and 11 s (bands at 140 k-points) on 16 vCPUs (AMD EPYC).", "The learned potential PET-MAD, first guess at the structure, which DFT may not use (10 atoms): 16 s on 4 vCPUs (Intel Xeon).", "r²SCAN single point, 2 runs (10 atoms): 4 s (100 k-points, spin-polarised) and 5 s (448 k-points) on 4 vCPUs.", "r²SCAN relaxation (10 atoms, 100 k-points, 5 steps): 15 s on 4 vCPUs (Intel Xeon).", "r²SCAN single point with band energies, 3 runs (10 atoms, 448 k-points): from 5 s (bands at 40 k-points) to 7 s (bands at 91 k-points) on 4 vCPUs, summing to 18 s.", "The learned potential PET-OMat, relaxations of the shaken end members, with the choice of their supercell (80 atoms): 37 s on 4 vCPUs (AMD EPYC).", "icet and the learned potential PET-OMat, search for a special quasirandom structure, and its relaxation to start DFT from (80 atoms): 23 s on 4 vCPUs (AMD EPYC).", "r²SCAN+U relaxation (80 atoms, 18 k-points, spin-polarised, 5 steps): 76 s on 16 vCPUs (AMD EPYC).", "r²SCAN+U single point (80 atoms, 60 k-points, spin-polarised): 10 min on 16 vCPUs (Intel Xeon).", "r²SCAN+U single point with band energies, 2 runs (80 atoms, 60 k-points, spin-polarised): 4.3 min (bands at 16 k-points) and 7.7 min (bands at 65 k-points) on 16 vCPUs (Intel Xeon).", "HSE06 single point with band energies (80 atoms, 8 k-points, bands at 1 k-point, spin-polarised): 4.0 min on 32 vCPUs (Intel Xeon).", "Together these used 8.7 vCPU-hours.", "Its runs, timed or not, include those on its pure end members."]}}